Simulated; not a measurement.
{"formula": "SrMg11Rh", "space_group": "C2/m", "property": "electric field gradients and quadrupole couplings", "method": {"name": "r²SCAN", "program": "dft", "known_error": "In our tests on 74 crystals, 83 quadrupole couplings of various elements lay typically 10% from the measured ones, and within 25% four times in five, though small ones can be far off."}, "notes": ["The gradients are for atoms at rest. Vzz is the tensor's principal value of largest size. A coupling is the size of eQVzz/h, for the isotope's tabulated quadrupole moment Q (Stone, IAEA, INDC(NDS)-0833, 2021). A site's number counts its element's sites in the structure's order."], "caution": "Some of these results are doubtful; see the notes after them.", "values": {"sites": {"Sr": {"Vzz_1e21_V_per_m2": -1.85, "asymmetry": 0.96, "isotope": "87Sr", "quadrupole_coupling_size_MHz": 13.6, "highest_NQR_line_MHz": 2.09}, "Mg1": {"Vzz_1e21_V_per_m2": -1.99, "asymmetry": 0.18, "Vzz_axis": "towards a neighbouring Rh", "isotope": "25Mg", "quadrupole_coupling_size_MHz": 9.57, "highest_NQR_line_MHz": 2.85}, "Mg2": {"Vzz_1e21_V_per_m2": 0.46, "asymmetry": 0.33, "Vzz_axis": "at 86° to its shortest bond (to Mg)", "isotope": "25Mg", "quadrupole_coupling_size_MHz": 2.21, "highest_NQR_line_MHz": 0.65}, "Mg3": {"Vzz_1e21_V_per_m2": -1.38, "asymmetry": 0.41, "Vzz_axis": "at 12° to its shortest bond (to Rh)", "isotope": "25Mg", "quadrupole_coupling_size_MHz": 6.62, "highest_NQR_line_MHz": 1.93}, "Mg4": {"Vzz_1e21_V_per_m2": -1.0, "asymmetry": 0.6, "Vzz_axis": "towards a neighbouring Rh", "isotope": "25Mg", "quadrupole_coupling_size_MHz": 4.79, "highest_NQR_line_MHz": 1.36}, "Rh": {"Vzz_1e21_V_per_m2": -1.46, "asymmetry": 0.19}}}, "structure": {"cell": {"a": 5.741, "b": 14.321, "c": 7.8, "beta": 110.7}, "sites": [["Sr", "2a", 0, 0, 0], ["Mg", "2c", 0, 0, 0.5], ["Mg", "4e", 0.25, 0.25, 0], ["Mg", "8j", 0.0967, 0.3951, 0.2306], ["Mg", "8j", 0.1983, 0.1684, 0.364], ["Rh", "2d", 0, 0.5, 0.5]], "relaxed_in": "r²SCAN", "starting_structure": "a calculated one from the Alexandria database"}, "ground_state": {"method": "r²SCAN", "program": "dft", "energy_above_hull_meV_per_atom": 42, "magnetic_order": "none"}, "notes_on_the_results": {"notes": ["At Mg2, a coarser mesh of k-points changes the gradient by 6%.", "At Sr and Rh, a coarser mesh of k-points may change the gradient by up to a quarter, or by 0.04 × 10²¹ V/m² where it is small.", "Where the asymmetry is near 1, Vzz's sign and axis say little."]}, "run_times": {"this_property": ["r²SCAN single point with electric field gradients, 2 runs (13 atoms): 17 s (375 k-points) and 39 s (768 k-points) on 16 vCPUs (AMD EPYC)."]}}